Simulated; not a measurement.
{"formula": "NbSe2", "space_group": "R3m", "property": "core-level shift in X-ray photoemission", "of": {"line": "Nb 3d", "reference": "niobium, in space group 229"}, "method": {"name": "r²SCAN without spin–orbit coupling, with a core electron lifted to the Fermi level on one atom in a supercell of 48 atoms, and the valence electrons relaxed (ΔSCF). Our own script subtracts the reference crystal's result", "program": "VASP 6.6.1", "known_error": "Our only tests on magnets were ten lines of Fe, Co, Ni, NiO, Co₃Sn₂S₂, CuBi₂O₄ and VN (to which r²SCAN gives moments), of which divalent Cu's lay 1.5 eV below the measured one, and the others from 0.7 below to 0.4 above, while in ionic oxides without moments most lines were about 1 eV too high."}, "notes": ["A positive shift is a higher binding energy than the reference's. The initial-state part is from the level's depth in the ground state, and the screening part is positive where the hole is screened less well than in the reference. Satellites, vibrations and surfaces are left out.", "The level's depth is from the crystal's own cell, and the screening part from two runs of the supercell with the same settings, with the hole and without. There the hole's atom is a species of its own, and the others may have softer PAW files.", "The reference was calculated at its measured structure.", "The remaining notes are on the crystal's structure and ground state.", "r²SCAN+rVV10 can give a metal moments that are too large, or that the real one lacks, and can choose the wrong order."], "caution": "The crystal's structure or ground state is in some doubt; see the notes after the results.", "values": {"binding_energy_from_the_fermi_level_eV": 203.38, "binding_energy_shift_eV": 1.08, "initial_state_part_eV": 1.36, "screening_part_eV": -0.29, "counted_from": "the Fermi level", "reference_counted_from": "the Fermi level"}, "structure": {"cell": {"a": 3.473, "c": 19.378}, "sites": [["Nb", "3a", 0, 0, 0], ["Se", "3a", 0, 0, 0.2474], ["Se", "3a", 0, 0, 0.4196]], "relaxed_in": "r²SCAN+rVV10", "starting_structure": "a measured one from the Crystallography Open Database"}, "ground_state": {"method": "r²SCAN+rVV10", "program": "our DFT code", "energy_above_hull_meV_per_atom": 0, "magnetic_order": "ferromagnetic", "kind_of_order_is_decided_in_this_method": false}, "notes_on_the_results": {"notes": ["The spins were started in the crystal's ferromagnetic order. The reference, niobium, is calculated with no moments allowed, so any shift includes what the moments themselves do. The calculated moment on Nb, if it is real, would split the line into a multiplet. That is left out, since the level is averaged over both spins, so a spectrum's tallest peak may lie elsewhere.", "The remaining notes are on the crystal's structure and ground state.", "The magnetic order is undecided, since the lowest states are too close to rank with confidence.", "The gap depends on the order: in r²SCAN+rVV10 and on the same k-points, another state, with opposed spins and no net moment, has a gap of 0.26 eV."]}, "run_times": {"this_property": ["VASP, r²SCAN ground state with its core levels, 2 runs: 19 s (1 atom, 23×23×23 k-mesh) and 96 s (3 atoms, 3,200 k-points, spin-polarised) on 16 vCPUs (AMD EPYC).", "VASP, r²SCAN ΔSCF core-level binding energy from a ground state and a core-hole run, 2 runs: 7.2 min (27 atoms, 4×4×4 k-mesh) and 23 min (48 atoms, 3×3×3 k-mesh, spin-polarised) on 16 vCPUs (AMD EPYC).", "Together these used 8.6 vCPU-hours.", "Its runs, timed or not, include those on its reference."]}}